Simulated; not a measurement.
{"formula": "LaTh5N6", "space_group": "C2/m", "property": "relaxed structure and formation energy", "method": {"name": "r²SCAN", "program": "our DFT code", "known_error": "On compounds other than oxides and halides in our tests, it missed measured formation enthalpies by 0.06 eV per atom and volumes by 1.6% on average. Its competing phases and elements may have used any of our builds. Put on one zero, their energies agreed within 0.13 meV per atom in nine of ten, but about one magnetic run in fifty ended in another state."}, "notes": ["A learned potential took the relaxation's first steps, and DFT finished it. No distortion of lower symmetry was looked for, except any that an order of spins or orbitals brings, so the crystal may be unstable against one.", "The values with spin–orbit coupling rest on a further run, with no atom moved. All the others leave it out. In our tests on ThN and ThTe, the coupling raised the formation energy by 0.01 eV per atom in our DFT code, but by 0.06 and 0.03 in VASP.", "The hull is built from a list of measured and predicted phases of these elements, in the same method. Most of those were relaxed by a learned potential and then loosely by DFT, which in a few left the potential's cell as it was.", "In our tests the cohesive energies of Th to Cm missed by up to 1 eV per atom.", "The states at the Fermi level are averaged over about 0.1 eV.", "A label such as Th1 counts that element's sites, in the structure's order.", "The formation energy is relative to double hcp La, fcc Th and N₂ molecules.", "Our list of phases has no other structure of this formula, so none was compared.", "Thorium has no stable isotope, so this crystal is radioactive."], "values": {"formation_energy_eV_per_atom": -1.715, "energy_above_hull_meV_per_atom": 4, "cohesive_energy_eV_per_atom": 6.91, "band_gap_eV": 0.0, "states_at_fermi_level_per_eV_per_atom": 0.42, "unenhanced_sommerfeld_coefficient_mJ_per_K2_per_mol_of_atoms": 1.0, "density_g_per_cm3": 10.96, "volume_Å3_per_atom": 17.46, "magnetic_order": "none", "formation_energy_with_spin_orbit_eV_per_atom": -1.711, "band_gap_with_spin_orbit_eV": 0.0, "states_at_fermi_level_with_spin_orbit_per_eV_per_atom": 0.42, "dimensions_of_bonding": 3, "is_polar": false, "nearest_neighbours_Å": {"Th–N": 2.5, "La–N": 2.68}, "neighbours": {"La": "6 N (2 at 2.68 and 4 at 2.70 Å) and 12 Th (6 at 3.66 and 6 at 3.67 Å) [LaN₆ octahedron]", "Th1": "6 N (2 at 2.51 and 4 at 2.59 Å), 10 Th (4 at 3.66, 4 at 3.67 and 2 at 3.68 Å) and 2 La at 3.67 Å [ThN₆ octahedron, angles 86 to 94°]", "Th2": "6 N (2 at 2.58 and 4 at 2.60 Å), 3 La (1 at 3.66 and 2 at 3.67 Å) and 9 Th (7 at 3.67 and 2 at 3.68 Å) [ThN₆ octahedron, angles 88 to 95°]", "Th3": "6 N (2 at 2.50 and 4 at 2.60 Å), 10 Th at 3.63 to 3.69 Å and 2 La at 3.66 Å [ThN₆ octahedron, angles 87 to 95°]", "N1": "5 Th (1 at 2.51, 2 at 2.58 and 2 at 2.60 Å) and 1 La at 2.68 Å", "N2": "5 Th (1 at 2.50, 1 at 2.59 and 3 at 2.60 Å) and 1 La at 2.70 Å"}, "lowest_mixture_of_other_formulas": [{"formula": "ThN", "space_group": "Fm-3m", "share_of_atoms": 0.5, "formation_energy_eV_per_atom": -1.728, "structure_is_from": "the Materials Project"}, {"formula": "LaTh2N3", "space_group": "Fddd", "share_of_atoms": 0.5, "formation_energy_eV_per_atom": -1.709, "structure_is_by_analogy": true}], "energy_above_that_mixture_meV_per_atom": 4}, "structure": {"cell": {"a": 6.357, "b": 10.996, "c": 6.355, "beta": 109.43}, "sites": [["La", "2a", 0, 0, 0], ["Th", "2d", 0, 0.5, 0.5], ["Th", "4g", 0, 0.3332, 0], ["Th", "4h", 0, 0.165, 0.5], ["N", "4i", 0.2621, 0, 0.745], ["N", "8j", 0.2399, 0.3268, 0.7401]], "relaxed_in": "r²SCAN", "before_relaxation": {"source": "a calculated one from the Alexandria database", "space_group": "C2/m", "cell": {"a": 6.362, "b": 11.014, "c": 6.363, "beta": 109.44}, "sites": [["La", "2a", 0, 0, 0], ["Th", "2d", 0, 0.5, 0.5], ["Th", "4g", 0, 0.3331, 0], ["Th", "4h", 0, 0.1654, 0.5], ["N", "4i", 0.2617, 0, 0.7453], ["N", "8j", 0.2406, 0.3273, 0.7411]]}}, "notes_on_the_results": {"notes": ["Through its 6 N, La shares edges with 12 Th, and corners with 6 Th. Through their 6 N, Th1 and Th3 each share edges with 2 La and 10 Th, and corners with 2 La and 4 Th (Th–N–Th 175 to 176°). Through its 6 N, Th2 shares edges with 3 La and 9 Th, and corners with 6 Th (Th–N–Th 175 to 176°).", "The relaxed crystal is itself among the listed phases, one from Alexandria.", "No lower state came from starting with parallel spins."]}, "run_times": {"relaxation_and_ground_state": ["The learned potential PET-MAD, first guess at the structure, which DFT may not use (12 atoms): 11 s on 4 vCPUs (AMD EPYC).", "Our DFT code, r²SCAN single point, 2 runs (12 atoms): 20 s (180 k-points, light settings) and 32 s (60 k-points, spin-polarised) on 4 vCPUs (Intel Xeon).", "Our DFT code, r²SCAN single point, 3 runs (12 atoms): from 19 s (180 k-points, spin-polarised, light settings) to 22 s (8×8×8 k-mesh) on 16 vCPUs (Intel Xeon), summing to 62 s.", "Our DFT code, r²SCAN relaxation, 2 runs (12 atoms): 22 s (192 k-points, 5 steps) and 28 s (8×8×8 k-mesh, 4 steps) on 16 vCPUs (Intel Xeon).", "Our DFT code, r²SCAN single point with band energies (12 atoms, 6×6×6 k-mesh, bands at 306 k-points): 25 s on 16 vCPUs (Intel Xeon).", "Our DFT code, r²SCAN single point with density of states (12 atoms, 100 k-points, 800-point k-mesh for the density of states): 16 s on 16 vCPUs (Intel Xeon).", "Our DFT code, r²SCAN+SOC single point with density of states (12 atoms, 100 k-points, 800-point k-mesh for the density of states): 81 s on 16 vCPUs (Intel Xeon).", "Together these used 67 vCPU-minutes."]}}